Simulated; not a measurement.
{"film": "amorphous In–Ga–Zn oxide (In:Ga:Zn = 5:1:6)", "defect": "one added H", "method": "Plane-wave PAW DFT in VASP 6.6.1, with the potentials In_d, Ga_d_GW, Zn, O and H, at 450 eV, in a periodic amorphous cell of about 72 metal atoms, made self-consistent at the one k-point (¼, ¼, ¼). Each run begins with a rough one in PBEsol, which in a charged cell gives a BRMIX warning, as it starts from neutral atoms. Every run is a single point at a structure that r²SCAN relaxed in our DFT code, in a cell that a learned potential had quenched. A defect's structure is a minimum from a search about one site. It needn't be the lowest there, nor its charge the stable one. The cell has one defect for about 100 O, and a uniform background cancels any charge. Its O are matched to the perfect film's by the least movement, which also names any vacant site, and a distance from the defect is from the nearest of that site and its H. r²SCAN and LAK are meta-GGAs, and HSE06 is a screened hybrid. A hyperfine coupling, as ESR or ENDOR sees it, is between the cell's one unpaired electron and a nucleus, with the atoms at rest, scalar relativity and no spin–orbit coupling. It has an isotropic (Fermi contact) part and a dipolar one, and its principal values include both. The core's polarisation is included for O, and left out for the metals. The nuclear g-factors are 5.586 for ¹H, −0.758 for ¹⁷O, 1.231 for ¹¹⁵In, 1.344 for ⁶⁹Ga and 0.350 for ⁶⁷Zn, from PySCF's table. An atom's spin is that within its own sphere, so the atoms' spins add up to less than one, and H's small sphere holds only about 37% of a neutral H atom's. The spread is the share of the atoms over which the spin lies, by the participation ratio of their spins' sizes. The pattern's standard deviation is that in field of all the ESR lines together, resolved splittings included, from the couplings of all the cell's In, Ga and H, taken as those isotopes, over all directions, at a g of 2 and in a much greater field. It isn't one line's width, and where one nucleus gives most of it, ESR may see separate lines. In, Ga and Zn count as bonded to O within 2.65, 2.35 and 2.5 Å, and to H within 2.45, 2.2 and 2.25, and H to O within 1.3.", "film's_making": "The film is modelled by 7 cubic, periodic and stoichiometric cells of 162 atoms, with no surface and no hydrogen of their own. A learned potential cooled each from a melt, at 10 K/ps from 1,900 to 700 K, at no pressure. 1 more of this film's cells was dropped for beginning to crystallise. r²SCAN relaxed the cells to zero pressure, though a cube keeps a shear stress of about 1 GPa, and aged them: it put a vacancy (neutral, and +2) or a proton at each O, or a hydride beside each metal atom, relaxed, undid that and relaxed again, and kept any form that was over 0.04 eV lower with no O–O or metal–metal bond. A wider search can still find lower ones. A sputtered or ALD film isn't made so, and its structure may differ.", "known_errors": "Such a form is almost never the stable one, and many sites have none. Of about 2,100, 99% lay over the mean of the two neighbouring charges in HSE06, and a neutral H atom by 1.7 to 3.2 eV. In eight small radicals in r²SCAN, each element's largest principal values were on average within 3% of those of PySCF with all electrons. In another, whose spin lies in a p orbital of O, r²SCAN's isotropic part there was 50% too large, and HSE06's 4%. At a Zn with spin in its d shell, the core's term that is left out can exceed the isotropic coupling. In six defects' cells in r²SCAN, four k-points moved the largest isotropic coupling by at most 3%, though in three the gap closed, so a larger cell, which wasn't tried, might not hold the electron so. LAK's and HSE06's values are at r²SCAN's structure, and would differ at their own. No second code has repeated a film.", "lab_check": "Against the largest principal values at ten nuclei, of interstitial Zn in ZnSe, H in CaF₂, muonium in MgO and the radicals ZnH, GaO and InO, HSE06's median miss was 5%, with eight within 30%, which passes our bars of 15% and three quarters. r²SCAN's was 5%, and LAK's 6%. But the only Ga and In among them, in GaO and InO, were 46 and 68% too small in HSE06, 30 and 44% in r²SCAN, and 10 and 12% in LAK. We found no measured coupling of a vacancy, or in a film.", "series": "Hyperfine couplings: added H atoms in amorphous In–Ga–Zn oxide (In:Ga:Zn = 5:1:6)", "cell": {"name": "cell 4, site 151", "atoms_with_no_defect": "In30 Ga6 Zn36 O90", "side_Å": 12.75, "film's_density_g/cm³": 6.14}, "charge": "0", "hydrogen_is": "H on metal", "about_this_form": ["This form is a minimum in r²SCAN, but not in HSE06. Relaxing it in HSE06 in our DFT code led to another structure, with a move of 1.8 Å and a formation energy about 1.7 eV lower, whose highest electron lies in the conduction band. All values here, HSE06's included, are at r²SCAN's structure."], "electrons": "one fewer than O²⁻, OH⁻, H⁻ and H₂ need, as with a neutral H atom or a hole on O", "spin's_spread": {"r²SCAN": 0.057, "LAK": 0.058, "HSE06": 0.043}, "atom_with_the_most_spin_in_its_sphere": {"r²SCAN": "H 162", "LAK": "H 162", "HSE06": "H 162"}, "nuclei,_which_are_any_H_and_the_atoms_with_the_most_spin_or_contact_density": [{"nucleus": "¹H of atom 162", "neighbours_(and_how_many_O_each_metal_has)": "Zn at 1.70 Å (4 O), In at 2.28 Å (4 O); nearest O at 2.39 and 2.46 Å", "spin_in_s,_p_and_d": {"r²SCAN": "0.194 0.000 0.000", "LAK": "0.190 0.000 0.000", "HSE06": "0.233 0.000 0.000"}, "isotropic_coupling_MHz": {"r²SCAN": 754, "LAK": 730, "HSE06": 886}, "principal_values_MHz": {"r²SCAN": [752, 753, 756], "LAK": [728, 729, 732], "HSE06": [884, 886, 888]}}, {"nucleus": "¹⁷O of atom 109", "neighbours_(and_how_many_O_each_metal_has)": "Zn at 1.88 Å (4 O), Zn at 1.94 Å (4 O), Zn at 2.00 Å (4 O), In at 2.20 Å (6 O)", "from_the_defect_Å": 2.39, "in_the_perfect_film": "Zn at 1.88 Å (4 O), Zn at 1.95 Å (4 O), Zn at 2.01 Å (4 O), In at 2.19 Å (6 O)", "moved_from_there_Å": 0.16, "spin_in_s,_p_and_d": {"r²SCAN": "0.004 0.092 0.000", "LAK": "0.004 0.095 0.000", "HSE06": "0.004 0.094 0.000"}, "isotropic_coupling_MHz": {"r²SCAN": -28.8, "HSE06": -29.3}, "principal_values_MHz": {"r²SCAN": [-10.9, -11.0, -64.4], "LAK": [-15.0, -15.3, -67.2], "HSE06": [-10.9, -11.0, -65.9]}}, {"nucleus": "¹⁷O of atom 108", "neighbours_(and_how_many_O_each_metal_has)": "Zn at 1.92 Å (4 O), In at 2.05 Å (6 O), Zn at 2.11 Å (4 O), In at 2.22 Å (6 O)", "from_the_defect_Å": 2.54, "moved_from_there_Å": 0.07, "spin_in_s,_p_and_d": {"r²SCAN": "0.003 0.086 0.000", "LAK": "0.003 0.089 0.000", "HSE06": "0.003 0.091 0.000"}, "isotropic_coupling_MHz": {"r²SCAN": -20.1, "HSE06": -18.9}, "principal_values_MHz": {"r²SCAN": [-3.1, -3.4, -53.6], "LAK": [-7.5, -7.8, -56.7], "HSE06": [-0.8, -1.2, -54.7]}}, {"nucleus": "⁶⁷Zn of atom 50", "neighbours": "O at 1.92, 1.98, 1.98 and 2.00 Å; H at 1.70 Å; nearest metal Zn at 2.83 Å", "from_the_defect_Å": 1.7, "in_the_perfect_film": "O at 1.90, 1.92, 2.00 and 2.01 Å; nearest metal Zn at 2.80 Å", "moved_from_there_Å": 0.24, "spin_in_s,_p_and_d": {"r²SCAN": "-0.013 -0.006 0.101", "LAK": "-0.014 -0.009 0.110", "HSE06": "-0.013 -0.003 0.092"}, "isotropic_coupling_MHz": {"r²SCAN": -59.8, "LAK": -59.7, "HSE06": -61.3}, "principal_values_MHz": {"r²SCAN": [-37.2, -64.6, -77.7], "LAK": [-35.7, -64.6, -78.9], "HSE06": [-38.5, -66.7, -78.5]}}, {"nucleus": "⁶⁷Zn of atom 46", "neighbours": "O at 1.93, 1.94, 1.96 and 2.03 Å; nearest metal Zn at 2.91 Å", "from_the_defect_Å": 4.52, "moved_from_there_Å": 0.01, "spin_in_s,_p_and_d": {"r²SCAN": "-0.001 0.001 0.007", "LAK": "-0.001 0.001 0.007", "HSE06": "0.000 0.001 0.003"}, "isotropic_coupling_MHz": {"r²SCAN": -3.6, "LAK": -3.7, "HSE06": -2.0}, "principal_values_MHz": {"r²SCAN": [-2.2, -3.3, -5.3], "LAK": [-2.3, -3.3, -5.5], "HSE06": [-1.0, -2.1, -2.9]}}, {"nucleus": "¹¹⁵In of atom 9", "from_the_defect_Å": 2.49, "moved_from_there_Å": 0.04, "spin_in_s,_p_and_d": {"r²SCAN": "-0.003 -0.003 0.000", "LAK": "-0.003 -0.003 0.000", "HSE06": "-0.003 -0.003 0.001"}, "isotropic_coupling_MHz": {"r²SCAN": -70.0, "LAK": -71.3, "HSE06": -82.4}, "principal_values_MHz": {"r²SCAN": [-68.7, -69.8, -71.4], "LAK": [-70.0, -71.1, -72.8], "HSE06": [-81.0, -82.4, -83.9]}}, {"nucleus": "¹¹⁵In of atom 2", "neighbours": "O at 2.07, 2.07, 2.09 and 2.13 Å; H at 2.28 Å; nearest metal Zn at 3.22 Å", "from_the_defect_Å": 2.28, "in_the_perfect_film": "O at 2.05, 2.06, 2.08 and 2.12 Å; nearest metal Zn at 3.17 Å", "moved_from_there_Å": 0.11, "spin_in_s,_p_and_d": {"r²SCAN": "-0.006 -0.002 0.008", "LAK": "-0.006 -0.003 0.007", "HSE06": "-0.007 -0.003 0.008"}, "isotropic_coupling_MHz": {"r²SCAN": -169, "LAK": -153, "HSE06": -192}, "principal_values_MHz": {"r²SCAN": [-160, -173, -175], "LAK": [-143, -156, -158], "HSE06": [-182, -196, -199]}}, {"nucleus": "¹¹⁵In of atom 15", "neighbours": "O at 2.13, 2.15, 2.15, 2.22, 2.24 and 2.26 Å; nearest metal Zn at 2.97 Å", "from_the_defect_Å": 4.42, "in_the_perfect_film": "O at 2.12, 2.14, 2.15, 2.24, 2.25 and 2.26 Å; nearest metal Zn at 2.97 Å", "moved_from_there_Å": 0.03, "spin_in_s,_p_and_d": {"r²SCAN": "-0.001 0.000 0.001", "LAK": "-0.001 0.000 0.001", "HSE06": "-0.001 0.000 0.001"}, "isotropic_coupling_MHz": {"r²SCAN": -33.3, "LAK": -35.2, "HSE06": -28.9}, "principal_values_MHz": {"r²SCAN": [-31.1, -33.9, -35.0], "LAK": [-33.1, -35.7, -36.9], "HSE06": [-26.2, -29.8, -30.6]}}], "ESR_pattern's_standard_deviation_mT": {"whole": {"r²SCAN": 23.8, "LAK": 22.5, "HSE06": 27.1}, "without_the_nucleus_that_adds_most": {"r²SCAN": 16.2, "LAK": 16.1, "HSE06": 18.6}}, "run_times": ["r²SCAN single point with spin, and hyperfine couplings, in VASP (163 atoms): 2,296 s on 16 vCPUs (AMD EPYC).", "LAK single point with spin, and hyperfine couplings, in VASP (163 atoms): 2,192 s on 16 vCPUs (AMD EPYC).", "HSE06 single point with spin, and hyperfine couplings, in VASP (163 atoms): 3,908 s on 32 vCPUs (Intel Xeon)."]}